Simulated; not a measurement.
{"material": "amorphous Al₀.₆La₀.₄O₁.₅ on GaN", "family": "amorphous insulators on GaN and silicon carbide", "design": {"channel": "GaN", "host": "Al", "guest": "La", "share": 0.4, "nitrogen": 0}, "what": "one cell of amorphous Al₀.₆La₀.₄O₁.₅", "formula": "Al25La17O63", "method": "Quenched from the melt with the learned potential PET-MAD, which also gave the vibrations, and relaxed with its cell in r²SCAN (our DFT code). The gap with vibrations is from one snapshot, so its difference from the gap at rest is noisy. A gap is at Γ. It passes over one filled level for every 20 anions, and up to as many empty ones that are spread over fewer than ten atoms. The optical permittivity is from r²SCAN in VASP.", "check_against_measurements": {"summary": "Barriers for holes were compared with 18 photoemission values from three groups, mostly of simple oxides on GaN. A change of insulator within one group's values was 0.63 eV off, against 1.03 eV for predicting no change, but among the metal oxides alone it was hardly better than predicting no change. Barriers for electrons failed the same check (1.6 eV off, no better than no change), and oxynitrides, the interface's own dipole and the other properties are unchecked.", "properties": {"barrier for holes": {"bar": "missed, with an error in a change of 0.63 eV, where 0.5 was allowed and predicting no change gives 1.03", "least_change_taken_as_resolved": "0.65 eV"}}, "failed": {"barrier for electrons": "an error in a change of 1.63 eV, against a bar of 0.50 and 1.60 for predicting no change"}}, "known_limit": "Against 12 measured cases on GaN and SiC, ten of this method's conduction edges were within about 0.8 eV, as often high as low. MgO's was about 3 eV too low, and that of an oxide of Al and Ti 1.5 eV too high. So a change in the barrier for electrons between insulators was no better than predicting none.", "caveats": ["By our own rule, a cell is partly crystallised if its cations' strongest Bragg peak is over half a perfect crystal's. Glassy ones have 0.15 to 0.4 of it, and some lie between.", "The hybrid's gaps of these glasses can miss those of real films by about 2 eV either way. Silica's is 9.9 eV against a measured 8.9 (Afanas'ev and Stesmans, 2000), and MgO's barriers on GaN are 2.3 eV for holes and 0.1 for electrons, against a measured 1.2 and 2.8 (Supardan and colleagues, 2019)."], "quench_ps": 13.8, "partly_crystallised": false, "density_g_cm3": 4.542, "optical_permittivity_zz": 3.341, "gap_ev": {"r2scan": 4.089, "hse06": 5.155, "dielectric_dependent_pbe0": 6.344, "dielectric_dependent_pbe0_with_vibrations": 6.328}, "cations": {"Al": {"anions_around": 4.12, "median_bond_angstrom": 1.776}, "La": {"anions_around": 7.0, "median_bond_angstrom": 2.527}}, "largest_force_left_ev_angstrom": 0.066, "structure_from_learned_potential": {"lattice_angstrom": [[11.404, 0.0, 0.0], [0.0, 11.404, 0.0], [0.0, 0.0, 11.404]], "sites_fractional": [["Al", 0.1179, 0.2375, 0.2399], ["O", 0.0875, 0.936, 0.3687], ["O", 0.6882, 0.8377, 0.0533], ["Al", 0.6279, 0.0723, 0.3421], ["La", 0.8604, 0.6253, 0.5218], ["O", 0.6937, 0.1906, 0.4367], ["O", 0.4415, 0.6204, 0.665], ["La", 0.8496, 0.2818, 0.3441], ["O", 0.5572, 0.9569, 0.2378], ["O", 0.2741, 0.5039, 0.5244], ["O", 0.858, 0.5143, 0.3269], ["O", 0.7164, 0.9536, 0.787], ["O", 0.0313, 0.6149, 0.6653], ["O", 0.6391, 0.3885, 0.9691], ["La", 0.8838, 0.9313, 0.3314], ["Al", 0.4289, 0.808, 0.9093], ["La", 0.9611, 0.544, 0.8683], ["O", 0.167, 0.8012, 0.1857], ["Al", 0.2259, 0.5964, 0.4093], ["Al", 0.1778, 0.3185, 0.9771], ["O", 0.9685, 0.2309, 0.18], ["Al", 0.7505, 0.4517, 0.0615], ["Al", 0.9998, 0.1488, 0.055], ["La", 0.7108, 0.1951, 0.0623], ["O", 0.7396, 0.0981, 0.2344], ["O", 0.9609, 0.3549, 0.7461], ["O", 0.3958, 0.0352, 0.8501], ["Al", 0.4972, 0.3862, 0.0332], ["O", 0.0108, 0.8237, 0.8009], ["O", 0.2983, 0.5384, 0.2875], ["O", 0.7299, 0.7112, 0.8566], ["O", 0.1511, 0.9355, 0.9759], ["Al", 0.5547, 0.0149, 0.8207], ["Al", 0.0373, 0.7726, 0.6559], ["O", 0.7196, 0.3716, 0.191], ["La", 0.2936, 0.5689, 0.8605], ["O", 0.9473, 0.9013, 0.132], ["O", 0.0667, 0.3567, 0.3398], ["O", 0.3083, 0.0478, 0.5419], ["La", 0.3347, 0.084, 0.0369], ["Al", 0.0258, 0.2176, 0.7791], ["O", 0.1467, 0.2252, 0.6758], ["Al", 0.0965, 0.9273, 0.1198], ["Al", 0.6532, 0.7026, 0.9928], ["La", 0.0912, 0.4091, 0.5677], ["La", 0.3446, 0.188, 0.7323], ["O", 0.4828, 0.4831, 0.1558], ["Al", 0.3881, 0.6042, 0.1794], ["O", 0.0615, 0.2209, 0.9328], ["O", 0.5101, 0.6752, 0.9355], ["La", 0.6537, 0.563, 0.2876], ["Al", 0.337, 0.0758, 0.3929], ["Al", 0.4618, 0.8501, 0.303], ["Al", 0.1448, 0.8179, 0.8812], ["O", 0.1214, 0.0819, 0.139], ["O", 0.2894, 0.2336, 0.9142], ["O", 0.5199, 0.8569, 0.7886], ["O", 0.7089, 0.5964, 0.0861], ["O", 0.1677, 0.851, 0.6321], ["O", 0.7341, 0.7311, 0.3814], ["O", 0.6954, 0.9651, 0.4437], ["O", 0.8749, 0.4229, 0.9865], ["O", 0.2379, 0.1819, 0.3337], ["O", 0.2625, 0.7433, 0.4241], ["O", 0.7218, 0.2742, 0.6729], ["O", 0.6821, 0.7629, 0.6124], ["O", 0.5519, 0.1058, 0.6935], ["O", 0.4347, 0.8866, 0.0403], ["La", 0.5555, 0.2592, 0.5486], ["O", 0.1026, 0.6896, 0.9584], ["O", 0.8926, 0.3974, 0.5275], ["La", 0.8647, 0.9049, 0.9381], ["La", 0.3617, 0.8238, 0.6127], ["O", 0.4702, 0.2521, 0.1056], ["O", 0.9357, 0.8188, 0.5492], ["La", 0.7793, 0.0763, 0.6196], ["O", 0.3306, 0.9397, 0.31], ["O", 0.4448, 0.3851, 0.6707], ["O", 0.2931, 0.7833, 0.8373], ["O", 0.4782, 0.1402, 0.3721], ["O", 0.9217, 0.0951, 0.4553], ["O", 0.8727, 0.0946, 0.9914], ["O", 0.5123, 0.4554, 0.4461], ["Al", 0.149, 0.6633, 0.1037], ["Al", 0.8304, 0.3776, 0.6667], ["O", 0.4253, 0.4387, 0.9114], ["O", 0.0562, 0.5657, 0.1672], ["La", 0.589, 0.5087, 0.7904], ["O", 0.5932, 0.0476, 0.9776], ["Al", 0.2033, 0.848, 0.3307], ["O", 0.0728, 0.5773, 0.4192], ["Al", 0.0112, 0.5038, 0.296], ["Al", 0.4214, 0.5012, 0.5672], ["La", 0.3765, 0.3389, 0.2737], ["Al", 0.5753, 0.9331, 0.0849], ["O", 0.7775, 0.516, 0.7053], ["O", 0.1453, 0.4456, 0.9001], ["O", 0.2084, 0.3061, 0.1295], ["O", 0.9551, 0.0942, 0.7218], ["Al", 0.6508, 0.821, 0.4748], ["O", 0.4998, 0.829, 0.4509], ["O", 0.4789, 0.7132, 0.2359], ["La", 0.0904, 0.0344, 0.5566], ["Al", 0.6673, 0.8095, 0.7543], ["O", 0.2941, 0.6273, 0.0638]]}, "structure_after_r2scan": {"lattice_angstrom": [[11.741, 0.197, 0.084], [0.197, 11.453, 0.185], [0.084, 0.185, 11.002]], "sites_fractional": [["Al", 0.1296, 0.2564, 0.2532], ["O", 0.0887, 0.9439, 0.3649], ["O", 0.6956, 0.8464, 0.0557], ["Al", 0.6261, 0.0768, 0.3482], ["La", 0.8576, 0.6204, 0.5093], ["O", 0.6876, 0.1951, 0.4367], ["O", 0.4397, 0.5965, 0.6685], ["La", 0.8555, 0.2826, 0.3454], ["O", 0.5575, 0.9656, 0.244], ["O", 0.2537, 0.5335, 0.542], ["O", 0.8614, 0.5172, 0.3182], ["O", 0.7127, 0.9567, 0.7872], ["O", 0.0149, 0.5965, 0.659], ["O", 0.6506, 0.3996, 0.9742], ["La", 0.8869, 0.9381, 0.3243], ["Al", 0.4306, 0.8205, 0.9145], ["La", 0.9767, 0.5455, 0.8846], ["O", 0.1753, 0.8027, 0.1703], ["Al", 0.2132, 0.6122, 0.4096], ["Al", 0.1848, 0.3145, 0.9685], ["O", 0.9971, 0.2066, 0.2036], ["Al", 0.7549, 0.4557, 0.0732], ["Al", 0.0188, 0.1431, 0.0622], ["La", 0.7176, 0.1984, 0.0548], ["O", 0.7386, 0.0952, 0.2336], ["O", 0.9554, 0.3491, 0.7557], ["O", 0.3962, 0.0231, 0.8583], ["Al", 0.5087, 0.395, 0.0338], ["O", 0.9757, 0.7826, 0.8048], ["O", 0.2967, 0.5454, 0.2957], ["O", 0.7263, 0.7063, 0.8597], ["O", 0.1031, 0.9243, 0.9313], ["Al", 0.5505, 0.0174, 0.821], ["Al", 0.0174, 0.7521, 0.6555], ["O", 0.7198, 0.3682, 0.2028], ["La", 0.3034, 0.568, 0.8561], ["O", 0.9569, 0.9046, 0.1292], ["O", 0.0709, 0.3726, 0.34], ["O", 0.2961, 0.0182, 0.5453], ["La", 0.3533, 0.0965, 0.0508], ["Al", 0.0162, 0.2067, 0.7846], ["O", 0.1278, 0.2076, 0.6688], ["Al", 0.1002, 0.919, 0.0896], ["Al", 0.6561, 0.7127, 0.004], ["La", 0.0913, 0.4075, 0.5759], ["La", 0.3267, 0.1656, 0.7203], ["O", 0.4854, 0.487, 0.1615], ["Al", 0.3906, 0.6084, 0.186], ["O", 0.0717, 0.2215, 0.9335], ["O", 0.5166, 0.6881, 0.9484], ["La", 0.6427, 0.5632, 0.2976], ["Al", 0.338, 0.0738, 0.3994], ["Al", 0.4616, 0.8562, 0.2988], ["Al", 0.1413, 0.8087, 0.8416], ["O", 0.1473, 0.06, 0.1092], ["O", 0.3004, 0.2351, 0.9097], ["O", 0.5245, 0.8605, 0.7859], ["O", 0.7075, 0.5991, 0.0975], ["O", 0.1505, 0.8225, 0.6733], ["O", 0.7201, 0.7271, 0.3788], ["O", 0.6935, 0.9648, 0.4499], ["O", 0.8819, 0.4262, 0.0055], ["O", 0.2423, 0.1884, 0.3447], ["O", 0.2538, 0.7567, 0.4233], ["O", 0.7328, 0.2669, 0.6845], ["O", 0.6795, 0.7578, 0.6164], ["O", 0.5433, 0.1155, 0.694], ["O", 0.4461, 0.8918, 0.0535], ["La", 0.567, 0.2784, 0.5673], ["O", 0.1271, 0.6804, 0.9366], ["O", 0.8985, 0.3871, 0.5257], ["La", 0.8797, 0.9202, 0.9254], ["La", 0.3567, 0.8131, 0.6116], ["O", 0.477, 0.262, 0.1116], ["O", 0.9368, 0.8171, 0.5381], ["La", 0.7774, 0.0768, 0.6189], ["O", 0.3318, 0.9483, 0.3007], ["O", 0.3797, 0.3467, 0.6289], ["O", 0.3046, 0.7877, 0.8369], ["O", 0.4739, 0.1407, 0.3867], ["O", 0.9189, 0.0933, 0.4611], ["O", 0.8872, 0.1099, 0.0003], ["O", 0.4979, 0.4569, 0.4459], ["Al", 0.1607, 0.6638, 0.0927], ["Al", 0.8322, 0.3737, 0.6697], ["O", 0.4467, 0.4444, 0.8999], ["O", 0.0578, 0.5727, 0.1473], ["La", 0.603, 0.5441, 0.7956], ["O", 0.5914, 0.0583, 0.9767], ["Al", 0.205, 0.8627, 0.3166], ["O", 0.0652, 0.5944, 0.406], ["Al", 0.0108, 0.515, 0.2855], ["Al", 0.3962, 0.4901, 0.5657], ["La", 0.3854, 0.3412, 0.2846], ["Al", 0.5835, 0.9412, 0.0878], ["O", 0.7635, 0.5104, 0.6802], ["O", 0.1558, 0.4422, 0.8832], ["O", 0.2131, 0.3064, 0.1277], ["O", 0.9472, 0.0792, 0.7402], ["Al", 0.6458, 0.8223, 0.4758], ["O", 0.4971, 0.8347, 0.4547], ["O", 0.4767, 0.7139, 0.2442], ["La", 0.0792, 0.0191, 0.5617], ["Al", 0.6702, 0.8148, 0.7577], ["O", 0.3031, 0.6246, 0.0632]]}, "run_times": ["r²SCAN and HSE06 on the channel's crystal in our DFT code (4 atoms): 11 s on 16 vCPUs (Intel Xeon).", "melt, quench and vibrations of the glass with PET-MAD, 6 runs (105 atoms): 1,071 to 1,302 s each on 4 vCPUs (Intel Xeon).", "r²SCAN relaxation of the glass in our DFT code, 6 runs (105 atoms): 210 to 512 s each on 16 vCPUs (AMD EPYC, Intel Xeon).", "levels of the glass in our DFT code, once with HSE06 and twice with dielectric-dependent PBE0, 6 runs (105 atoms): 208 to 375 s each on 16 vCPUs (AMD EPYC).", "melt and quench of the insulator on the channel with PET-MAD, 10 runs (292 atoms): 674 to 2,848 s each on 16 vCPUs (AMD EPYC, Intel Xeon).", "r²SCAN relaxation of the stack in our DFT code, 10 runs (382 atoms): 507 to 1,416 s each on 16 vCPUs (AMD EPYC, Intel Xeon)."]}